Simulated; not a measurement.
{"formula": "Li2Ba4Cd3P6", "space_group": "Cmcm", "property": "effective masses", "method": {"name": "r²SCAN+rVV10 without spin–orbit coupling or phonons, as the bare bands' conductivity masses, averaged over each edge's carriers at 300 K", "program": "The DFT code and BoltzTraP2 26.3.1", "known_error": "In our tests against HSE06 with spin–orbit coupling, r²SCAN's mean masses were 8% off for the electrons of 12 semiconductors and 13% off for the holes of nine, which were mostly too light."}, "notes": ["A carrier's mass is the harmonic mean over directions.", "The distance to the next band is the least at one k-point, among the states within 0.1 eV of the edge.", "Coordinates of k are in the reciprocal axes of the conventional cell."], "caution": "The crystal's structure or ground state is in some doubt; see the notes after the results.", "values": {"electron_mass_mₑ": 0.53, "electron_masses_by_direction_mₑ": {"along a": 0.35, "along c": 0.39, "along b": 7.0}, "electron_density_of_states_mass_mₑ": 1.0, "effective_density_of_conduction_states_at_300_K_per_cm3": 2.6e+19, "conduction_bottom_at": "Γ", "distance_to_the_next_conduction_band_eV": 0.01, "hole_mass_mₑ": 0.6, "hole_masses_by_direction_mₑ": {"along a": 0.28, "along b": 0.73, "along c": 16}, "hole_density_of_states_mass_mₑ": 1.2, "effective_density_of_valence_states_at_300_K_per_cm3": 3.5e+19, "valence_top_at": "zone-boundary point k = (0, 1, 0)", "distance_to_the_next_valence_band_eV": 0.0}, "structure": {"cell": {"a": 4.475, "b": 19.804, "c": 16.812}, "sites": [["Li", "4c", 0, 0.0639, 0.25], ["Li", "4c", 0, 0.3514, 0.25], ["Ba", "8f", 0, 0.3282, 0.5683], ["Ba", "8f", 0, 0.4845, 0.1221], ["Cd", "4c", 0, 0.2047, 0.25], ["Cd", "8f", 0, 0.15, 0.6256], ["P", "4c", 0, 0.6214, 0.25], ["P", "4c", 0, 0.9309, 0.25], ["P", "8f", 0, 0.0563, 0.0107], ["P", "8f", 0, 0.2814, 0.1188]], "relaxed_in": "r²SCAN+rVV10", "starting_structure": "a calculated one from the Materials Project"}, "ground_state": {"method": "r²SCAN+rVV10", "program": "dft", "energy_above_hull_meV_per_atom": 0, "magnetic_order": "none"}, "notes_on_the_results": {"notes": ["The remaining notes are on the crystal's structure and ground state.", "At its size, the gap in r²SCAN+rVV10 is typically 20 to 40% too narrow, by our tests, and can be under half the real one."]}, "run_times": {"this_property": ["r²SCAN+rVV10 single point with band energies, 7 runs (30 atoms, 40 k-points): from 12 s (bands at 1 k-point) to 89 s (bands at 320 k-points) on 16 vCPUs (AMD EPYC), summing to 6.0 min.", "BoltzTraP2, band interpolation and Boltzmann transport (30 atoms, 9 bands, 314 irreducible k-points): 8 s on 4 vCPUs (AMD EPYC).", "Together these used 97 vCPU-minutes."]}}